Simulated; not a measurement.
{"material": "A free film of β (C2/m) Ga2O3 with (010) faces, 10 layers of cations thick, at its crystal's own lattice, bare", "series": ["A free film of Ga2O3, about 1.5 nm thick, at its crystal's own lattice, bare. What changes is the phase and its face.", "A free film of β (C2/m) Ga2O3 with (010) faces, at its crystal's own lattice, bare. What changes is the thickness.", "A free film of β (C2/m) Ga2O3 with (010) faces, 10 layers of cations thick, bare. What changes is the strain.", "A free film of β (C2/m) Ga2O3 with (010) faces, 10 layers of cations thick, at its crystal's own lattice, with both faces ended alike. What changes is the ending."], "method": "Plane-wave PAW DFT in VASP 6.6.1, with static nuclei and a 600 eV cutoff, on a neutral periodic film of Ga40O60 with 14 Å of vacuum and a dipole correction. It was cut from the crystal's r²SCAN+rVV10 structure (indexed on a cell of 12.246, 3.042 and 5.813 Å at 90.0°, 103.8° and 90.0°), with a face of 5.813 × 12.242 Å at 76.3°. Energies are on a 3×1 k-mesh that is shifted off Γ. There is no vibrational energy, substrate or electrode. The learned potential PET-MAD, with an electrostatic term of ours, relaxed 1882 arrangements of a face on 4 cuts of the crystal, with the inside held, and then 82 whole films. It also relaxed 22 starts made from the forms that like films take at another thickness or strain, in a smaller cell or in a like compound. With steps from PET-MAD, r²SCAN+rVV10 relaxed 7 structures, and this is the lowest that keeps the phase. The others ended +0.14, +0.14, +0.33, +1.70, +1.72 and +1.75 eV from it. No larger cell was searched, and no other phase unless this film or a like one fell into it. Every atom was free, with no symmetry. The other functionals' values are single points on that structure and on its crystal's. By our own marks, a film keeps its phase if at most a twentieth of its middle layers' bonds break, as few are new, and as vectors they lie within 0.35 Å of the crystal's on average. A bond that moves by over 1.2 Å counts as broken.", "known_errors": ["r²SCAN+rVV10's bare surface energies, as means over Wulff shapes, against 17 measured on oxides, nearly all by calorimetry on powders: 28% off on average (our mark is 25%), and 7 are too large in size; the changes between them are 79% off (mark 50%), and 37 of 49 go the right way. This missed our marks. The measurements disagree too: monoclinic ZrO2 has 3.45 J/m² by its heat of solution (Radha et al., 2009), and 1.93 by that of adsorbing water (Drazin and Castro, 2015).", "r²SCAN+rVV10's shifts of the outer atoms, against 18 from diffraction on TiO2, Al2O3, MgO and ZnO: 64% off on average (our mark is 40%), and 12 are too large in size; 16 of 18 have the right sign. This missed our marks.", "The crystals' ionisation energies in HSE06, one-shot or self-consistent, against 9 from photoemission on oxides and GaN: 7% off on average (our mark is 10%), and 3 are too large in size; the changes between them are 71% off (mark 50%), and 24 of 27 go the right way. This missed our marks.", "A search with twice the effort, from another seed, found a lower form, by over 0.02 J/m², in 0 of 40 bare films that keep their phase. The largest gain was 0.00 J/m², or 0% of their mean surface energy.", "The records give the forms so found, but a film with no such start may have missed as much.", "In PBEsol, Quantum ESPRESSO's energies for each area differ from VASP's by 1.1% on average, in 82 of our bare films.", "On average over the 11 of our bare Ga2O3 films that had both, one-shot HSE06 differs from self-consistent HSE06 by 0.3% in the energy for each area, +0.09 eV (+1.2%) in the ionisation energy and +0.02 eV (+0.5%) in the gap."], "thickness_at_the_crystal's_density_nm": 1.52, "r²SCAN+rVV10_phase": "Of the 120 bonds that its middle has as cut, it has broken 0, and it has made 0 new. As vectors they lie 0.05 Å from the crystal's. The coordination there is 4.9. So it keeps its phase.", "energies": {"about": "The film's energy over that of its crystal, for the area of its two faces, so it's their mean.", "surface_energy_J_per_m2": {"r²SCAN+rVV10": 1.781, "r²SCAN": 1.527, "PBEsol": 1.362, "LDA": 1.618, "spread_as_percent_of_the_main_value": 24}, "the_compound's_usual_phase": "β (C2/m)", "the_film's_energy_over_that_phase's_crystal_meV_per_cation": {"r²SCAN+rVV10": 384.2, "r²SCAN": 329.6, "PBEsol": 293.8, "LDA": 349.1}}, "r²SCAN+rVV10_stress": {"about": "The film's stress beyond its crystal's, as the mean of its two faces. It's positive where a face would shrink, and x is along the cell's first axis.", "surface_stress_N_per_m": {"xx": -0.29, "yy": 2.48, "xy": 0.51}}, "levels_eV": {"the_top's_vacuum_over_the_bottom's": {"r²SCAN+rVV10": 0.0, "r²SCAN": 0.0, "PBEsol": 0.0, "LDA": 0.0}}, "r²SCAN+rVV10_structure": {"about": "Coordinations are Hoppe's effective ones, with their weighted bond lengths. An anion's charge is Bader's, with its hydrogens'. A face's anions are those down to 1.2 Å under its outer layer of cations.", "space_group_within_0.05_A": "P2/c", "its_cut_leaves_two_like_faces": true, "the_crystal": {"coordination": 4.9, "bond_A": 1.931, "bader_charge_e": 1.95, "anions": ["4 O on 3 cations at 1.89 Å, -1.30 e", "2 O on 4 cations at 2.01 Å, -1.30 e"]}, "layers_of_cations_from_the_top": {"coordination": [4.3, 4.5, 4.8, 4.9, 4.9, 4.9, 4.9, 4.8, 4.5, 4.3], "bond_A": [1.921, 1.897, 1.93, 1.93, 1.93, 1.93, 1.93, 1.93, 1.897, 1.921], "bader_charge_e": [1.89, 1.92, 1.95, 1.95, 1.95, 1.95, 1.95, 1.95, 1.92, 1.89]}, "spacings_between_them_A": [1.739, 1.472, 1.553, 1.501, 1.536, 1.501, 1.553, 1.472, 1.739], "their_changes_from_the_crystal's_percent": [14.3, -3.2, 2.1, -1.3, 1.0, -1.3, 2.1, -3.2, 14.3], "each_face's_anions_and_any_foreign_ones_inside": {"top": ["2 O on 2 cations at 1.83 Å, -1.19 e", "4 O on 3 cations at 1.94 Å, -1.27 e"], "bottom": ["2 O on 2 cations at 1.83 Å, -1.19 e", "4 O on 3 cations at 1.94 Å, -1.27 e"]}, "cell_A": [[5.813, 0.0, 0.0], [2.898, 11.894, 0.0], [0.0, 0.0, 30.6]], "fractional_positions": {"O": "0.9777 0.1498 0.7719; 0.0299 0.8498 0.7718; 0.1428 0.3461 0.7215; 0.8631 0.6540 0.7215; 0.7547 0.9897 0.7214; 0.2522 0.0101 0.7213; 0.3886 0.1793 0.6761; 0.6171 0.8208 0.6760; 0.7521 0.4982 0.6747; 0.2534 0.5019 0.6747; 0.9233 0.1776 0.6720; 0.0823 0.8223 0.6719; 0.7422 0.0045 0.6254; 0.2624 0.9956 0.6254; 0.4519 0.6657 0.6234; 0.5530 0.3344 0.6233; 0.1048 0.3266 0.6222; 0.8999 0.6735 0.6221; 0.7604 0.4954 0.5751; 0.2437 0.5048 0.5751; 0.3873 0.1728 0.5750; 0.6166 0.8274 0.5749; 0.9420 0.1644 0.5741; 0.0618 0.8358 0.5740; 0.7411 0.0042 0.5249; 0.2625 0.9960 0.5249; 0.5573 0.3345 0.5246; 0.4463 0.6656 0.5246; 0.1116 0.3270 0.5245; 0.8918 0.6732 0.5245; 0.3917 0.1732 0.4755; 0.6115 0.8270 0.4755; 0.9462 0.1656 0.4754; 0.0571 0.8345 0.4754; 0.7624 0.4960 0.4751; 0.2410 0.5042 0.4751; 0.5616 0.3358 0.4259; 0.4419 0.6644 0.4259; 0.1163 0.3274 0.4251; 0.8871 0.6728 0.4250; 0.7434 0.0048 0.4249; 0.2600 0.9954 0.4249; 0.3994 0.1735 0.3779; 0.6043 0.8266 0.3778; 0.0525 0.8344 0.3767; 0.9514 0.1658 0.3766; 0.7619 0.4956 0.3746; 0.2417 0.5045 0.3746; 0.5813 0.3224 0.3281; 0.4227 0.6777 0.3280; 0.7527 0.0019 0.3253; 0.2515 0.9982 0.3253; 0.1162 0.3208 0.3240; 0.8880 0.6793 0.3240; 0.7512 0.5102 0.2787; 0.2536 0.4899 0.2786; 0.3623 0.1540 0.2785; 0.6422 0.8462 0.2785; 0.5288 0.3499 0.2282; 0.4767 0.6500 0.2281", "Ga": "0.0038 0.9998 0.7614; 0.1267 0.1792 0.7222; 0.8800 0.8207 0.7222; 0.0030 0.5001 0.7137; 0.7023 0.0890 0.6774; 0.3033 0.9109 0.6772; 0.3285 0.3403 0.6688; 0.6770 0.6597 0.6687; 0.7905 0.4089 0.6257; 0.2141 0.5914 0.6257; 0.8569 0.8437 0.6242; 0.1473 0.1564 0.6241; 0.7021 0.0900 0.5753; 0.3018 0.9101 0.5752; 0.3412 0.3419 0.5731; 0.6626 0.6583 0.5731; 0.1569 0.1582 0.5252; 0.8465 0.8420 0.5252; 0.7964 0.4094 0.5250; 0.2069 0.5908 0.5250; 0.7068 0.0908 0.4750; 0.2963 0.9094 0.4750; 0.3465 0.3420 0.4748; 0.6568 0.6582 0.4748; 0.1624 0.1583 0.4269; 0.8408 0.8419 0.4269; 0.8015 0.4101 0.4248; 0.2019 0.5901 0.4247; 0.3564 0.3437 0.3759; 0.6471 0.6564 0.3758; 0.7136 0.0914 0.3743; 0.2900 0.9088 0.3743; 0.8279 0.8403 0.3313; 0.1764 0.1597 0.3312; 0.8024 0.4110 0.3227; 0.2018 0.5891 0.3227; 0.5023 0.0001 0.2863; 0.3787 0.3209 0.2778; 0.6259 0.6793 0.2778; 0.5028 0.5000 0.2386"}}, "run_times": ["a crystal's r²SCAN+rVV10 relaxation in VASP, with steps from PET-MAD (10 atoms): 616 s on 16 vCPUs (AMD EPYC).", "a search of the faces with the learned potential PET-MAD, 5 runs (100 atoms): 266 to 1,573 s each on 16 vCPUs (AMD EPYC, Intel Xeon).", "a film's r²SCAN+rVV10 relaxation in VASP, with steps from PET-MAD, 7 runs (100 atoms): 1,239 to 3,186 s each on 32 vCPUs (AMD EPYC, Intel Xeon).", "relaxations with the learned potential PET-MAD, 4 runs (100 atoms): 37 to 71 s each on 8 vCPUs (AMD EPYC, Intel Xeon).", "a film's single points in VASP, in r²SCAN+rVV10, r²SCAN, PBEsol and the LDA, with Bader's charges by critic2 (100 atoms): 3,242 s on 32 vCPUs (AMD EPYC).", "a crystal's single points in VASP, in r²SCAN+rVV10, r²SCAN, PBEsol and the LDA, with Bader's charges by critic2 (10 atoms): 716 s on 8 vCPUs (AMD EPYC).", "a crystal's single points in VASP, in r²SCAN+rVV10, r²SCAN, PBEsol and the LDA, with Bader's charges by critic2 (10 atoms): 281 s on 16 vCPUs (Intel Xeon).", "a crystal's one-shot HSE06 single point in VASP, after one in r²SCAN+rVV10, 2 runs (10 atoms): 464 to 1,780 s each on 16 vCPUs (AMD EPYC)."]}